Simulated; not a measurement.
{"formula": "ZnC8O4F4·4H2O", "space_group": "P-1", "property": "Seebeck coefficient against doping and temperature", "of": {"carriers": "electrons"}, "method": {"name": "Boltzmann equation at a constant relaxation time, on r²SCAN's bands with spin–orbit coupling and without rVV10", "program": "The DFT code and BoltzTraP2 26.3.1", "known_error": "In our only tests with gaps over 1 eV in r²SCAN, on three oxides and TiCoSb, whose gaps reach 2.2 eV, it fell short of all 14 measured coefficients, typically by a third. Our checks add no k-points between the lines that a note describes, so a value can occasionally be off by several times what they show, above all where many bands cross near an edge, as in a supercell."}, "notes": ["Each mass is that of one parabolic band with as many electrons and the same conductivity or Seebeck coefficient.", "The values without an axis are for grains of all orientations side by side. In so low a symmetry the axes are the conductivity's principal ones, which are found anew at each doping and temperature.", "While one sign of carrier conducts, the coefficient depends on how the relaxation time changes with energy, and not on its length. The second set of values has scattering in proportion to the density of states, which in doped crystals missed measurements by more, nearly always falling short, and sometimes had the wrong sign.", "The highest power factor is sought among the dopings of 10¹⁷ to 10²¹ per cm³ that give the coefficient the carriers' own sign, and leave the Fermi level within 0.5 eV of the gap.", "Doping only moves the Fermi level in the static crystal's bands, which is crude at 10²¹ per cm³. Phonon drag and polarons are left out, and whether the crystal can be so doped or so heated isn't calculated.", "The remaining notes are on the crystal's structure and ground state.", "The gap in r²SCAN+rVV10 is typically 20 to 30% too narrow, by our tests."], "caution": "Some of these results are doubtful; see the notes after them.", "values": {"net_doping_per_cm3": [1e+18, 1e+19, 1e+20, 1e+21], "seebeck_coefficient_microvolt_per_K": {"300 K": [-683, -484, -288, -100], "600 K": [-733, -534, -336, -131], "900 K": [-747, -549, -350, -142]}, "seebeck_coefficient_with_scattering_by_density_of_states_microvolt_per_K": {"300 K": [-622, -424, -227, -40], "600 K": [-694, -496, -297, -94], "900 K": [-721, -522, -323, -116]}, "seebeck_coefficient_by_axis_microvolt_per_K": {"best conducting": {"300 K": [-685, -486, -290, -102], "600 K": [-734, -536, -337, -132], "900 K": [-748, -550, -350, -143]}, "second": {"300 K": [-684, -486, -290, -103], "600 K": [-734, -536, -337, -132], "900 K": [-748, -550, -350, -143]}, "third": {"300 K": [-663, -465, -268, -79], "600 K": [-721, -522, -323, -120], "900 K": [-740, -541, -342, -135]}}, "conductivity_over_relaxation_time_1e18_per_ohm_m_s": {"300 K": [0.0042, 0.042, 0.4, 2.8], "600 K": [0.0019, 0.019, 0.19, 1.5], "900 K": [0.0012, 0.012, 0.12, 0.98]}, "conductivity_over_relaxation_time_by_axis_1e18_per_ohm_m_s": {"best conducting": {"300 K": [0.0089, 0.089, 0.85, 6.1], "600 K": [0.0042, 0.042, 0.41, 3.2], "900 K": [0.0026, 0.026, 0.26, 2.1]}, "second": {"300 K": [0.0025, 0.025, 0.24, 1.7], "600 K": [0.0012, 0.012, 0.11, 0.9], "900 K": [0.00073, 0.0073, 0.071, 0.59]}, "third": {"300 K": [0.0012, 0.012, 0.11, 0.7], "600 K": [0.00049, 0.0049, 0.048, 0.36], "900 K": [0.00029, 0.0029, 0.029, 0.23]}}, "fermi_level_above_the_conduction_band_bottom_eV": {"300 K": [-0.15, -0.09, -0.03, 0.04], "600 K": [-0.37, -0.25, -0.13, 0.0], "900 K": [-0.6, -0.42, -0.24, -0.05]}, "conductivity_mass_in_electron_masses": {"300 K": [6.7, 6.7, 7.0, 9.9], "600 K": [15, 15, 15, 19], "900 K": [23, 23, 24, 29]}, "seebeck_mass_in_electron_masses": {"300 K": [4.3, 4.3, 4.3, 3.6], "600 K": [3.2, 3.2, 3.1, 2.5], "900 K": [2.4, 2.4, 2.3, 1.9]}, "highest_power_factor_over_relaxation_time_1e10_W_per_m_K2_s": {"300 K": 4.3, "600 K": 3.2, "900 K": 2.3}, "doping_at_that_power_factor_per_cm3": {"300 K": 3e+20, "600 K": 5e+20, "900 K": 5e+20}, "seebeck_coefficient_at_that_power_factor_microvolt_per_K": {"300 K": -189, "600 K": -201, "900 K": -203}, "gap_of_these_bands_eV": 3.55}, "structure": {"cell": {"a": 5.04, "b": 6.481, "c": 8.954, "alpha": 73.26, "beta": 91.04, "gamma": 74.15}, "sites": [["Zn", "1a", 0, 0, 0], ["H", "2i", 0.1604, 0.1773, 0.209], ["H", "2i", 0.1853, 0.5916, 0.0847], ["H", "2i", 0.3138, 0.6596, 0.9277], ["H", "2i", 0.4225, -0.0049, 0.1815], ["C", "2i", 0.1843, 0.3673, 0.7638], ["C", "2i", 0.3421, 0.438, 0.6265], ["C", "2i", 0.3838, 0.3272, 0.513], ["C", "2i", 0.4593, 0.6134, 0.6087], ["O", "2i", 0.0204, 0.5201, 0.8052], ["O", "2i", 0.2283, 0.1586, 0.8269], ["O", "2i", 0.2207, 0.0366, 0.1837], ["O", "2i", 0.2927, 0.6925, 0.0263], ["F", "2i", 0.2669, 0.165, 0.5168], ["F", "2i", 0.4297, 0.7276, 0.7135]], "relaxed_in": "r²SCAN+rVV10", "starting_structure": "a measured one from the Crystallography Open Database"}, "ground_state": {"method": "r²SCAN+rVV10", "program": "dft", "energy_above_hull_meV_per_atom": 202, "magnetic_order": "none"}, "notes_on_the_results": {"notes": ["The electrons are so heavy that they may hop rather than move in bands, which the calculation assumes.", "The bands have a gap of 3.55 eV, against a gap of 3.55 eV without spin–orbit coupling.", "Within 0.3 eV of their bottom, the conduction bands have minima at the zone-boundary point k = (0.5, 0.5, 0) (one valley). Here k is in the reciprocal axes of the conventional cell. Valleys with a barrier of under 15 meV between them count as one. Where two bands cross, the interpolation can make the crossing look like a valley.", "The sums count the calculated bands' states within 1.2 eV of the band edges, with BoltzTraP2's limit on the Fermi function's argument (fd._FD_XMAX) set to 60. For the second set, our script finds the mean squared velocity at each energy in bins of 0.005 meV, on up to eight randomly shifted k-meshes.", "BoltzTraP2 interpolated the bands from 804 k-points that symmetry leaves distinct, and misses further points near the edges by about 1 meV. The crystal's lattice planes lie up to 8.5 Å apart, so each k-point near a band edge was put on a line of 16 across the zone, at right angles to those planes. As a check, the sums were repeated with lines of half as many, and with a Fourier series that is smoother from one line to the next, each time with other random shifts. That changes the given tables of Seebeck coefficients and conductivities by 1% or less, with a coefficient's size taken as at least 86 μV/K and at most 500.", "The remaining notes are on the crystal's structure and ground state.", "Its volume ends 8% smaller than in the measured structure from which it began. The calculation leaves out thermal and zero-point expansion."]}, "run_times": {"this_property": ["r²SCAN single point, 2 runs (29 atoms): 6 s (48 k-points) and 15 s (160 k-points) on 16 vCPUs (AMD EPYC).", "r²SCAN single point with band energies, 2 runs (29 atoms, 48 k-points): 8 s (bands at 7 k-points) and 13 s (bands at 101 k-points) on 16 vCPUs (AMD EPYC).", "r²SCAN+SOC single point with band energies, 2 runs (29 atoms, 48 k-points): 24 s (bands at 46 k-points) and 43 s (bands at 82 k-points) on 16 vCPUs (AMD EPYC).", "r²SCAN+SOC single point with band energies, 3 runs (29 atoms, 48 k-points, bands at 238 k-points): 2.6 to 4.2 min each on 16 vCPUs (Intel Xeon), summing to 10 min.", "BoltzTraP2, band interpolation and Boltzmann transport, 3 runs (29 atoms, 7 bands): from 14 s (404 irreducible k-points) to 16 s (804 irreducible k-points) on 4 vCPUs (AMD EPYC), summing to 46 s.", "BoltzTraP2, band interpolation and search for valleys (29 atoms, 7 bands, 96 irreducible k-points): 2 s on 4 vCPUs (Intel Xeon).", "Together these used 3.2 vCPU-hours."]}}